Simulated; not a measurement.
{"formula": "WIr2Pt4", "space_group": "C2/m", "property": "electric field gradients and quadrupole couplings", "method": {"name": "r²SCAN", "program": "dft", "known_error": "These runs use's own PAW data, which differ from the ground state's."}, "notes": ["The gradients are for atoms at rest. Vzz is the tensor's principal value of largest size. A coupling is the size of eQVzz/h, for the isotope's tabulated quadrupole moment Q (Stone, IAEA, INDC(NDS)-0833, 2021). A site's number counts its element's sites in the structure's order.", "Spin–orbit coupling is left out, which can move the gradients at and beside W, Ir and Pt. In our tests it moved some heavy elements' by next to nothing, and Bi's in Bi₂Se₃ by over half."], "caution": "Some of these results are doubtful; see the notes after them.", "structure": {"cell": {"a": 8.745, "b": 3.895, "c": 6.238, "beta": 99.03}, "sites": [["W", "2a", 0, 0, 0], ["Ir", "4i", 0.2885, 0, 0.8715], ["Pt", "4i", 0.1488, 0, 0.4188], ["Pt", "4i", 0.4355, 0, 0.2826]], "relaxed_in": "r²SCAN", "starting_structure": "a calculated one from the Alexandria database"}, "values": {"sites": {"W": {"Vzz_1e21_V_per_m2": 7.15, "asymmetry": 0.33}, "Ir": {"Vzz_1e21_V_per_m2": -7.97, "asymmetry": 0.15, "Vzz_axis": "towards a neighbouring Pt", "isotope": "191Ir", "quadrupole_coupling_size_MHz": 157, "highest_NQR_line_MHz": 79.0}, "Pt1": {"Vzz_1e21_V_per_m2": 3.37, "asymmetry": 0.83}, "Pt2": {"Vzz_1e21_V_per_m2": 3.94, "asymmetry": 0.9}}}, "ground_state": {"method": "r²SCAN", "program": "dft", "energy_above_hull_meV_per_atom": 62, "magnetic_order": "none"}, "notes_on_the_results": {"notes": ["By Löwdin's projections in the DFT code, Ir's d orbitals hold 7.91 electrons, and dxy + dx²−y² − (dxz + dyz)/2 − dz² is −0.04, with z along the axis of Vzz. These counts move charge from anions to cations, so they compare only between sites with like neighbours, and to about 0.03 electron. A positive imbalance makes Vzz more positive, but uneven p orbitals, which aren't counted, often outweigh it.", "The gradient at Pt1 and Pt2 is what is left of large parts that cancel.", "The gradient at Ir is less sure than the known error says.", "At W, Pt1 and Pt2, a coarser mesh of k-points may change the gradient by up to a quarter, or by 0.04 × 10²¹ V/m² where it is small.", "We haven't compared a gradient at W, Pt1 and Pt2 with measurement, so the known error doesn't cover it.", "Where the asymmetry is near 1, Vzz's sign and axis say little."]}, "run_times": {"this_property": ["r²SCAN single point with electric field gradients (7 atoms, 4,032 k-points): 88 s on 16 vCPUs (Intel Xeon).", "r²SCAN single point with electric field gradients on a coarser k-mesh as a check (7 atoms, 1,920 k-points): 2.8 min on 4 vCPUs (Intel Xeon).", "r²SCAN single point (7 atoms, 864 k-points): 12 s on 16 vCPUs (AMD EPYC).", "Together these used 38 vCPU-minutes."]}}